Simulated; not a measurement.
{"fragment": "CH2NC(CH3)NC", "formula": "C4H5N2", "face": "δ-Ni₂Si(100)", "about": "Part of a network of reactions for the thermal atomic layer deposition of Ni2Si on itself. The slab was cut from the crystal at rev-vdW-DF2's lattice (a = 5.016, b = 3.715, c = 7.040 Å), and is 6.9 Å thick, with its lowest 44% of atoms held and Ni outermost. In rev-vdW-DF2 it had the lowest surface energy, by only 1 to 3%, of 57 endings of 9 low-index faces that aren't polar, each in its smallest cell, at chemical potentials midway between those of the film's equilibria with its two neighbouring solids. In rev-vdW-DF2's tests of this slab with Cl, CO and an adatom, a finer k-mesh than the energies' moved an energy of adsorption by up to 0.007 eV (0.5%), a wider cell (where the site was the same) by 0.009 eV (0.7%), and more held layers by 0.07 eV (5.0%), where the percentages are of those energies' mean size. The film is taken to be this form of the crystal, though it may grow in another, or be amorphous.", "method": "Plane-wave PAW DFT. rev-vdW-DF2 made the structures and vibrations, from starts that learned potentials proposed, and r²SCAN+rVV10, optB88-vdW and RPBE are single points on those structures. optB88-vdW is close kin to rev-vdW-DF2, so their agreement shows little, and RPBE has no dispersion, so it binds large fragments too weakly. A star marks what is adsorbed. Each fragment is alone in its cell on a clean face, where a film that grows is crowded and rough. Energies are electronic, with no zero-point energy unless they say so. The slab is Ni48Si24, with its lowest 32 atoms held, in a cell of 1.05 nm² by 25 Å, with a dipole correction. Its k-mesh is 2×2 shifted for structures and 3×3 for energies, which are extrapolated from a Gaussian smearing of 0.2 eV. Each energy had a search for lower electronic states. rev-vdW-DF2's also tested for a magnet, and the other methods have spin only where it found one. Free molecules and solids were relaxed in rev-vdW-DF2 too, in cells and meshes of their own, and each method has one cutoff for them and the slab. Atoms count as bonded within 1.22 times the sum of their covalent radii plus 0.1 Å, and hollows of different stacking aren't told apart. Wavenumbers are with the slab held still, so by the reduced mass the stretch of a bond to one of its atoms is too low, by up to about half where that atom is much the lighter.", "search": "The learned potential PET-MAD relaxed 112 starts, which were made by docking it at random sites. It then tried 96 changes to the lowest. Another learned potential relaxed 144 more starts. DFT relaxed 5 of the proposed structures.", "known_errors": ["Against 9 binding energies of H, O and small molecules on Ru, Rh and Ir, derived from measurements, the mean absolute error was 0.33 eV (29% of the mean size) in rev-vdW-DF2, 0.49 (43%) in r²SCAN+rVV10, 0.33 (29%) in optB88-vdW and 0.29 (25%) in RPBE. In rev-vdW-DF2, all of them were too strong. RPBE's error is mostly that of NH₃ and two alkanes, which it binds too weakly or not at all. In rev-vdW-DF2, 7 differences between them of over 0.2 eV (0.61 on average) were 25% off, and 100% had the right sign. So rev-vdW-DF2 missed our pass mark (0.2 eV and 25%, with differences under 50% off and 85% right in sign). Trends between faces are barely tested. No measured case had a halogen, a precursor or a large ligand, or was on Mo or a compound.", "A random 75 early fragments were searched again, about three times as hard and from another seed. In rev-vdW-DF2 that found a state over 0.1 eV lower (3% of a mean formation energy) in 6 of them, by at most 0.8 eV. The larger ones among them had had about 50 to 65 starts on PET-MAD, where later ones have 112."], "first_starts_that_became_something_else_on_PET-MAD": {"cyclo[C(CH3)(NC)CH2N]*": 2, "cyclo[C(CH3)NCCH2N]*": 2, "cyclo[C(CH3)N(CH2)CN]*": 1}, "formation_energy_eV": {"reaction": "4 CH4(g) + 2 NH3(g) → CH2NC(CH3)NC* + 8.5 H2(g)", "rev-vdW-DF2": 5.55, "r²SCAN+rVV10": 6.17, "optB88-vdW": 5.46, "RPBE": 7.31, "range": "1.85 eV, 30% of their mean size (0.71 eV without RPBE)", "signs": "agree"}, "in_rev-vdW-DF2": {"bonded": "C to 1 Ni (×3); N to 1 Ni", "bonds_to_the_slab_Å": {"C1–Ni(s)": [1.77], "C3–Ni(s)": [2.27], "N8–Ni(s)": [1.96], "C9–Ni(s)": [2.04]}, "own_bonds_Å": {"C1–N2": 1.21, "N2–C3": 1.42, "C3–C4": 1.5, "C3–N8": 1.33, "N8–C9": 1.41}, "bader_charge_e": -0.46, "bader_charges_e": {"C1": 0.68, "N2": -1.33, "C3": 0.85, "C4": 0.05, "N8": -1.09, "C9": 0.2}, "work_function_eV": {"clean": 4.95, "with_it": 4.57}, "d_band_centre_of_the_bonded_atoms_when_clean_eV": -1.44, "largest_move_of_a_slab_atom_Å": 0.39, "wavenumbers_cm-1": "58 71 96 150 231 268 282 311 356 379 418 447 518 592 622 761 910 949 1008 1100 1132 1174 1357 1401 1409 1416 1456 1852 2927 2934 3000 3014 3051", "poses_and_their_eV_above_it_on_the_structures_mesh": [["C to 1 Ni (×3); N to 1 Ni", 0.0], ["C to 1 Ni; N to 1 Ni; C to 1 Si", 0.06], ["C to 1 Ni (×2); N to 1 Ni; C to 1 Si", 0.07]], "structure_Å": "C1 0.00 0.00 1.61; N2 -0.72 0.56 2.40; C3 -1.90 1.34 2.27; C4 -3.13 0.74 2.88; H5 -3.30 -0.28 2.52; H6 -3.00 0.70 3.98; H7 -4.00 1.36 2.65; N8 -1.84 2.63 1.96; C9 -0.65 3.33 1.66; H10 -0.75 4.38 1.95; H11 0.28 2.85 2.02; Ni(s) 0.64 -0.55 0.06; Ni(s) -2.15 2.03 0.12; Ni(s) -0.36 3.75 -0.31"}, "run_times": ["a search for a fragment's poses with the learned potential PET-MAD (83 atoms): 621 s on 16 vCPUs (Intel Xeon).", "relaxations with a learned potential, and not DFT (83 atoms): 29 s on one shared H100.", "rev-vdW-DF2 relaxation of a slab, 6 runs (72 to 83 atoms): 23 to 141 s each on 16 vCPUs (AMD EPYC, Intel Xeon).", "rev-vdW-DF2 single point on a slab, with a search for lower electronic states, 4 runs (72 to 83 atoms): 17 to 300 s each on 16 vCPUs (AMD EPYC).", "r²SCAN+rVV10 single point on a slab, with a search for lower electronic states, 2 runs (72 to 83 atoms): 100 to 172 s each on 16 vCPUs (AMD EPYC).", "optB88-vdW single point on a slab, with a search for lower electronic states, 2 runs (72 to 83 atoms): 37 to 45 s each on 16 vCPUs (AMD EPYC).", "RPBE single point on a slab, with a search for lower electronic states, 2 runs (72 to 83 atoms): 30 to 65 s each on 16 vCPUs (AMD EPYC).", "rev-vdW-DF2 force constants of an adsorbate by finite differences in the DFT code, 2 runs (83 atoms): 387 to 597 s each on 16 vCPUs (AMD EPYC)."]}